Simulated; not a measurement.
{"formula": "SiAs2", "space_group": "Pa-3", "property": "relaxed structure and ground state", "method": {"name": "r²SCANh", "program": "dft", "in_general": "The crystal is relaxed with density functional theory in a plane-wave PAW code, using r²SCANh, a hybrid of r²SCAN with a tenth of exact exchange, with spin. DFT starts from a learned potential's guess (PET-MAD or PET-OMat) where that lies near the starting structure, and from the starting structure too where the guess goes far. A few collinear magnetic orders are tried wherever a moment survives, and the relaxation keeps the starting symmetry unless such an order lowers it. All this is at 0 K, for perfectly ordered crystals, without zero-point energy, spin–orbit coupling, a Hubbard U or long-range dispersion forces. Here r²SCAN relaxes each crystal first and searches its magnetic orders. r²SCANh then relaxes it again on a coarser k-mesh, and its energy is corrected to the usual mesh by the change that r²SCAN shows between the two. That leaves an error of about 2 meV per atom in an insulator, and up to 20 in a metal. Where both functionals give a crystal no moments and a gap of over 0.15 eV, and r²SCAN shows that the coarser mesh displaces its structure, that is corrected in the same way."}, "notes": ["r²SCANh began from r²SCAN's result, and ran on a coarser k-mesh. Its energy is corrected to the usual mesh by the change that r²SCAN shows between the two, which in a metal leaves it uncertain by 5 to 20 meV per atom."], "structure": {"cell": {"a": 6.031}, "sites": [["Si", "4a", 0, 0, 0], ["As", "8c", 0.3856, 0.3856, 0.3856]], "relaxed_in": "r²SCANh", "starting_structure": "a calculated one from the Materials Project", "before_relaxation": {"space_group": "Pa-3", "cell": {"a": 6.104}, "sites": [["Si", "4a", 0, 0, 0], ["As", "8c", 0.3843, 0.3843, 0.3843]]}}, "values": {"volume_Å3_per_atom": 18.28, "density_g_per_cm3": 5.39, "formation_energy_eV_per_atom": 0.038, "band_gap_eV": 0.0, "magnetic_order": "none"}, "notes_on_the_results": {"notes": ["Relaxed SiAs₂: space group Pa-3, 12 atoms in the primitive cell, 18.28 Å³ per atom, 5.39 g/cm³", "Neighbours: Si has 6 As at 2.52 Å [SiAs₆ octahedron, angles 86 to 94°]. As has 1 As at 2.39 Å and 3 Si at 2.52 Å.", "Formation energy: 0.038 eV per atom, from Si (space group Fd-3m) and grey As (space group R-3m).", "Magnetism: no moments.", "r²SCAN had relaxed the crystal to 18.50 Å³ per atom.", "Band gap (r²SCANh): none, so it is a metal."]}, "run_times": {"this_calculation": ["r²SCAN single point, 6 runs (12 atoms): from 4 s (54 k-points) to 17 s (432 k-points) on 4 vCPUs (AMD EPYC), summing to 52 s.", "r²SCAN relaxation (12 atoms, 250 k-points, 5 steps): 6 s on 16 vCPUs (AMD EPYC).", "r²SCANh relaxation (12 atoms, 54 k-points, 4 steps): 2.1 min on 16 vCPUs (Intel Xeon).", "Together these used 38 vCPU-minutes."]}}